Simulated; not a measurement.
{"material": "amorphous Ti₀.₈Y₀.₂O₁.₉ on monolayer MoS₂", "family": "amorphous insulators on monolayer channels", "design": {"channel": "MoS2", "host": "Ti", "guest": "Y", "share": 0.2, "nitrogen": 0}, "what": "band alignment of amorphous Ti₀.₈Y₀.₂O₁.₉ and monolayer MoS₂, as the mean of 15 stacks", "method": "A stack is periodic, with one perfect trigonal prismatic sheet of 12 formula units between the two faces of a film of the insulator. The film was melted and quenched alone by the learned potential PET-MAD, with every mass set to 25 u, and four hydrogens on each face, which extra anions balance (two H₂O in an oxide). Restraints kept it within 21 Å, the anions apart, and each hydrogen on an anion near its face. That potential, with D3's dispersion, laid the sheet on the film and set the stack's height. Then r²SCAN+rVV10 relaxed its atoms for up to about eight steps at Γ, and r²SCAN at one other k-point lined up the sheet and the film's middle by the potentials at their atoms. The insulator's edges are medians over 6 cells of the glass alone, which PET-MAD quenched and r²SCAN relaxed. They are from PBE0 with 1/ε∞ of exact exchange, in one snapshot of PET-MAD's zero-point and 300 K vibrations. The sheet is cut from the 2H crystal, as r²SCAN+rVV10 relaxes that. Its edges are the free sheet's in HSE06, each moved as spin–orbit coupling moves r²SCAN's. The code is our DFT code, but for the crystal, the spin–orbit shifts and the glass's ε∞, which are VASP's. VASP is version 6.6.1, in our patched build r9 for the channel, and our patched build r10 for the permittivity. Stacks and cells of the glass are tested by their structures, with limits of our own, and those that fail are left out of the means. A stack fails if its film flew apart in the melt, if its film is polarised, if it holds a molecule of N₂, or if it partly crystallised. A cell of the glass fails for either of the last two reasons, and also counts as partly crystallised if neighbouring cations' bond-order vectors q₆ overlap by over 0.5 on average. One with a bond between two anions is also run in r²SCAN on 2×2×2 k-points, and fails unless it has a gap of at least 0.5 eV there. Any that fail several tests are counted under only one. The method's own check against measurements was made without these tests. A film counts as polarised if its ions' formal charges, such as −2 for O, add up to a dipole of over 15 e Å, or if its potential varies by over 1 eV with depth. That potential is r²SCAN's at the atoms, less the bulk glass's, averaged over each of six layers 3 Å deep, and without the part that the two surfaces share in the median of this design's films. In 5 of the 6 cells of the glass that count, the conduction edge passes over a different number of empty levels in the snapshot than at rest, so its shift with the vibrations is partly a change of level. PET-MAD gives forces in two ways, as the gradient of its energy and by a quicker direct prediction, which needn't agree with it. The glass alone was quenched with the gradient. The stacks, and the glasses in the method's own check against measurements, were quenched with the direct forces. The optical permittivity is from r²SCAN in VASP.", "check_against_measurements": {"summary": "This method failed its check, against 20 barriers for holes by photoemission on MoS₂ and WS₂ of one or more layers. A change of insulator was 1.31 eV off (root mean square), where 0.5 was allowed and predicting no change gives 1.28. The values were 1.0 eV off, and the worst, one each of TiO₂ and ZnO, 2.5 eV. Three changes of channel on silica were 0.95 eV off, against 0.57. Six conduction edges by internal photoemission were from 0.4 eV too low to 1.4 eV too high. These figures are from before hydrogen was tethered to the anions in the melt. The channel's gap, which the barrier for electrons subtracts, is unchecked, as are the density, the permittivity and the bonds.", "properties": {}}, "caveats": ["A stack has a gap if r²SCAN gives it over 0.3 eV at its one k-point. The others are averaged in, and the mean is unsound if they are the majority.", "By our own rule, a cell is partly crystallised if its cations' strongest Bragg peak is over half a perfect crystal's. Glassy ones have 0.15 to 0.4 of it, and some lie between.", "The hybrid's gaps of these glasses can miss those of real films by about 2 eV either way. Silica's is 9.9 eV against a measured 8.9 (Afanas'ev and Stesmans, 2000).", "The quick quench leaves defects in some films, such as molecules of water, or silicon with under four anions."], "caution": "Some of these results are doubtful; see the notes after them.", "against_photoemission": "This very pair wasn't compared. In the check's TiO₂ on monolayer MoS₂, the barrier for holes is within 0.1 eV of one group's measured value. In the check's TiO₂ on multilayer MoS₂, the barrier for holes is 2.49 eV above one group's measured value. Those two groups' measurements conflict by about 2.5 eV, once the calculated change with thickness is allowed for. This design may miss by another amount.", "percent_of_stacks_with_a_gap": 100.0, "channel_gap_ev": 2.088, "values": {"electron_barrier_ev": 0.933, "hole_barrier_ev": 1.733, "insulator_gap_ev": 4.755, "density_g_cm3": 3.843, "optical_permittivity": 4.634}, "standard_errors_of_sampling": {"electron_barrier_ev": 0.072, "hole_barrier_ev": 0.071, "insulator_gap_ev": 0.074, "density_g_cm3": 0.072, "optical_permittivity": 0.08}, "standard_deviation_between_stacks_ev": 0.22, "with_the_glass_edges_from": {"r2scan": {"electron_barrier_ev": 0.245, "hole_barrier_ev": 0.991}, "hse06": {"electron_barrier_ev": 0.78, "hole_barrier_ev": 1.652}, "dielectric_dependent_pbe0_at_rest": {"electron_barrier_ev": 1.011, "hole_barrier_ev": 1.877}}, "tests_of_the_structures": {"stacks": {"calculated": 16, "passed": 15, "polarised": 1}, "cells_of_the_glass": {"calculated": 6, "passed": 6}}, "estimate_for_four_sheets": {"how": "No such stack was calculated. Four free sheets' edges are placed by the potentials at their outermost sheet's atoms, in the monolayer's line-up. They are from a 6×6 k-mesh, which can widen the gap by about 0.1 eV.", "electron_barrier_ev": 0.941, "hole_barrier_ev": 2.273, "channel_gap_ev": 1.541}, "definitions": "The barrier for holes is the channel's valence edge less the insulator's, and that for electrons is the insulator's conduction edge less the channel's. By our own rule, the glass's valence edge passes over one filled level for every 20 anions, which in oxides usually puts it 0.2 to 0.7 eV under the highest, and with nitrogen can put it further. Its conduction edge passes over up to as many empty levels that are spread over fewer than ten atoms.", "notes_on_the_results": {"caveats": ["The barriers rest on the dipoles of the film's faces, which the potential and the assumed amount of hydrogen set, and the standard errors leave that out. The potential feels no long-range field, and nothing keeps a film unpolarised. So a stack's barriers are for the film's middle, between faces whose own can differ by up to 1 eV in the stacks that count. An insulator that is grown on a sheet may meet it quite differently, and its screening of the sheet's gap isn't included."]}, "run_times": ["r²SCAN and HSE06 on the channel in our DFT code, 2 runs (3 to 12 atoms): 8 to 30 s each on 16 vCPUs (AMD EPYC, Intel Xeon).", "melt and quench of the film with PET-MAD, 16 runs (128 atoms): 1,854 to 2,181 s each on 4 vCPUs (AMD EPYC).", "relaxation of the sheet on the film with PET-MAD and D3, 16 runs (164 atoms): 467 to 1,077 s each on 4 vCPUs (AMD EPYC).", "r²SCAN+rVV10 relaxation of the stack in our DFT code, 16 runs (164 atoms): 61 to 167 s each on 16 vCPUs (AMD EPYC, Intel Xeon).", "melt, quench and vibrations of the glass with PET-MAD, on its energy's gradient, 6 runs (116 atoms): 3,520 to 4,761 s each on 4 vCPUs (AMD EPYC).", "r²SCAN relaxation of the glass in our DFT code, 6 runs (116 atoms): 169 to 1,050 s each on 16 vCPUs (AMD EPYC, Intel Xeon).", "levels of the glass in our DFT code, once with HSE06 and twice with dielectric-dependent PBE0, 6 runs (116 atoms): 367 to 795 s each on 16 vCPUs (AMD EPYC, Intel Xeon)."]}